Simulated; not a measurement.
{"formula": "Sr2AlVO6", "space_group": "Fm-3m", "property": "relaxed structure and formation energy", "method": {"name": "r²SCAN", "program": "dft", "known_error": "On oxides and halides in our tests, it missed measured formation enthalpies by 0.07 eV per atom and volumes by 1% on average. Its competing phases and elements may have used any of our builds. Put on one zero, their energies agreed within 0.13 meV per atom in nine of ten, but about one magnetic run in fifty ended in another state."}, "notes": ["A learned potential took the relaxation's first steps, and DFT finished it. No distortion of lower symmetry was looked for, except any that an order of spins or orbitals brings, so the crystal may be unstable against one.", "The hull is built from a list of measured and predicted phases of these elements, in the same method. Most of those were relaxed by a learned potential and then loosely by DFT, which in a few left the potential's cell as it was.", "In our tests the cohesive energies of 22 transition metals missed by 0.4 eV per atom on average, and a compound carries its elements' errors in proportion.", "The formation energy is relative to fcc Sr (ferromagnetic in r²SCAN, unlike the real metal; the moments lower that metal by about 8 meV per Sr atom), fcc Al, bcc V and O₂ molecules.", "Our list of phases has no other structure of this formula, so none was compared.", "The gap in r²SCAN is typically 20 to 30% too narrow, by our tests."], "values": {"formation_energy_eV_per_atom": -3.117, "energy_above_hull_meV_per_atom": 78, "cohesive_energy_eV_per_atom": 6.01, "band_gap_eV": 1.52, "gap_is_direct": false, "least_direct_gap_eV": 1.62, "density_g_per_cm3": 5.3, "volume_Å3_per_atom": 10.93, "magnetic_order": "none", "dimensions_of_bonding": 3, "is_polar": false, "nearest_neighbours_Å": {"V–O": 1.88, "Al–O": 1.91, "Sr–O": 2.68}, "neighbours": {"Sr": "12 O at 2.68 Å [SrO₁₂ cuboctahedron]", "Al": "6 O at 1.91 Å [AlO₆ octahedron]", "V": "6 O at 1.88 Å [VO₆ octahedron]", "O": "1 V at 1.88 Å, 1 Al at 1.91 Å (V–O–Al 180°) and 4 Sr at 2.68 Å"}, "shortest_distances_of_other_pairs_Å": {"Sr–Al": 3.29, "Sr–V": 3.29, "Sr–Sr": 3.8, "Al–V": 3.8}, "lowest_mixture_of_other_formulas": [{"formula": "Sr3V2O8", "space_group": "R-3m", "share_of_atoms": 0.65, "formation_energy_eV_per_atom": -3.125, "structure_is_from": "the Materials Project"}, {"formula": "SrAl2O4", "space_group": "P2_1", "share_of_atoms": 0.35, "formation_energy_eV_per_atom": -3.323, "structure_is_from": "the Materials Project"}], "energy_above_that_mixture_meV_per_atom": 78}, "structure": {"cell": {"a": 7.591}, "sites": [["Sr", "8c", 0.25, 0.25, 0.25], ["Al", "4a", 0, 0, 0], ["V", "4b", 0.5, 0.5, 0.5], ["O", "24e", 0.252, 0, 0]], "relaxed_in": "r²SCAN", "before_relaxation": {"source": "a calculated one from the Open Quantum Materials Database", "space_group": "Fm-3m", "cell": {"a": 7.605}, "sites": [["Sr", "8c", 0.25, 0.25, 0.25], ["Al", "4a", 0, 0, 0], ["V", "4b", 0.5, 0.5, 0.5], ["O", "24e", 0.2512, 0, 0]]}}, "notes_on_the_results": {"notes": ["Through its 12 O, Sr shares faces with 6 Sr, 4 Al and 4 V, and corners with 12 Sr. Through its 6 O, Al shares faces with 8 Sr, and corners with 6 V. Through its 6 O, V shares faces with 8 Sr, and corners with 6 Al.", "No moments survive from a start with parallel spins.", "The band gap is indirect, from Γ to X. The least direct gap lies at X."]}, "run_times": {"relaxation_and_ground_state": ["The learned potential PET-OMat, first guess at the structure, which DFT may not use (10 atoms): 14 s on 4 vCPUs (AMD EPYC).", "r²SCAN single point, 2 runs (10 atoms): 5 s (7×7×7 k-mesh) and 7 s (5×5×5 k-mesh, spin-polarised) on 4 vCPUs (AMD EPYC).", "r²SCAN relaxation (10 atoms, 5×5×5 k-mesh, 5 steps): 8 s on 4 vCPUs (AMD EPYC).", "r²SCAN single point with band energies, 2 runs (10 atoms, 5×5×5 k-mesh): 6 s (bands at 10 k-points) and 7 s (bands at 30 k-points) on 4 vCPUs (AMD EPYC).", "Together these used 3.1 vCPU-minutes."]}}